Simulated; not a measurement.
{"formula": "LiBiO2", "space_group": "Ibam", "property": "quasiparticle band gap", "method": {"name": "G₀W₀ from r²SCAN, without phonons or spin–orbit coupling, but for the values that name the coupling", "program": "dft", "known_error": "In our tests on nine simple compounds of Tl, Pb or Bi, G₀W₀ from r²SCAN was 0.3 eV too wide on average with spin–orbit coupling."}, "notes": ["For the gap with spin–orbit coupling, each band edge is moved as the coupling moves it in r²SCAN.", "Excitons absorb light below this gap: by some tens of meV in a covalent semiconductor, by up to several tenths of an eV in an oxide, and by 1 to 4 eV where molecular ions or separate groups, such as NO₂⁻ or VO₄³⁻, hold them.", "The DFT code gives the quasiparticle levels, and our own scripts extrapolate them in plane waves and k-points and interpolate them onto a denser mesh of k-points.", "Coordinates of k are in the reciprocal axes of the conventional cell."], "structure": {"cell": {"a": 5.301, "b": 18.138, "c": 4.658}, "sites": [["Li", "8g", 0, 0.2488, 0.25], ["Bi", "8j", 0.2434, 0.0896, 0], ["O", "8j", 0.153, 0.9167, 0], ["O", "8j", 0.2462, 0.7021, 0]], "relaxed_in": "r²SCAN+rVV10", "starting_structure": "a calculated one from the Materials Project"}, "values": {"band_gap_eV": 3.55, "gap_type": "indirect, but nearly direct", "valence_top_at": "near k = (0.52, 0.04, 0.37)", "conduction_bottom_at": "near k = (0.5, 0.4, 0.32)", "least_direct_gap_eV": 3.58, "least_direct_gap_at": "near k = (0.5, 0.5, 0.33)", "numerical_error_eV": 0.09, "quasiparticle_weight_at_valence_top": 0.76, "quasiparticle_weight_at_conduction_bottom": 0.82, "gap_between_the_same_states_in_r²SCAN_eV": 2.59, "gap_between_the_same_states_with_bare_exchange_eV": 9.4, "band_gap_with_spin_orbit_eV": 3.39, "least_direct_gap_with_spin_orbit_eV": 3.41}, "ground_state": {"method": "r²SCAN+rVV10", "program": "dft", "energy_above_hull_meV_per_atom": 0, "band_gap_eV": 2.56, "band_gap_with_spin_orbit_eV": 2.41, "magnetic_order": "none"}, "notes_on_the_results": {"notes": ["G₀W₀ starts from r²SCAN without rVV10, whose gap on this structure is 2.59 eV.", "At their nearest, the two edges' k-points lie 0.14 Å⁻¹ apart.", "On 72 k-points, with the screening and the empty bands cut off at 100 eV, G₀W₀'s gap is an unconverged 3.24 eV. Extrapolating the mesh, from 32 and 72 points, changes that by −0.03 eV. Extrapolating the basis, by runs with harder PAW files and cutoffs of up to 260 eV on a coarser mesh, and by a remainder that is fitted to higher cutoffs in small cells, changes it by +0.34 eV. An edge lies between the mesh's points, where the correction is interpolated. The numerical error is about ±0.09 eV, mostly from the basis.", "G₀W₀ was first run on a pair of k-meshes, to place the band edges. The finer of those is the coarser of the final two. The finest mesh was chosen to come near the edges, and near the ground state's least direct gap. The times include all three, and the middle one twice."]}, "run_times": {"this_property": ["G₀W₀@r²SCAN quasiparticle energies with their ground state, 2 runs (16 atoms, 568 bands, 100 eV screening cutoff): 27 s (15 k-points) and 62 s (16 k-points) on 4 vCPUs (Intel Xeon).", "G₀W₀@r²SCAN quasiparticle energies with their ground state, 3 runs (16 atoms): from 26 s (32 k-points, 568 bands, 100 eV screening cutoff) to 55 s (16 k-points, 1,154 bands, 165 eV screening cutoff) on 16 vCPUs (Intel Xeon), summing to 2.3 min.", "G₀W₀@r²SCAN quasiparticle energies with their ground state (16 atoms, 16 k-points, 2,208 bands, 260 eV screening cutoff): 1.8 min on 60 vCPUs (Intel Xeon).", "r²SCAN+rVV10 single point with band energies (16 atoms, 48 k-points, bands at 14 k-points): 11 s on 4 vCPUs (Intel Xeon).", "G₀W₀@r²SCAN quasiparticle energies with their ground state, 2 runs (16 atoms, 568 bands, 100 eV screening cutoff): 55 s (32 k-points) and 2.5 min (72 k-points) on 4 vCPUs (Intel Xeon).", "r²SCAN+rVV10 single point with band energies, 2 runs (16 atoms, 48 k-points): 6 s (bands at 4 k-points) and 11 s (bands at 15 k-points) on 4 vCPUs (Intel Xeon).", "r²SCAN single point, 2 runs (16 atoms): 13 s (48 k-points) and 17 s (160 k-points) on 4 vCPUs (AMD EPYC).", "r²SCAN single point with band energies (16 atoms, 48 k-points, bands at 80 k-points): 9 s on 16 vCPUs (AMD EPYC).", "r²SCAN single point with band energies, 3 runs (16 atoms, 48 k-points): from 10 s (bands at 15 k-points) to 23 s (bands at 40 k-points) on 4 vCPUs, summing to 49 s.", "r²SCAN+SOC single point with band energies (16 atoms, 48 k-points, with a search for the band edges over many further k-points): 20 s on 16 vCPUs (Intel Xeon).", "r²SCAN single point with band energies (16 atoms, 48 k-points, bands at 5 k-points): 8 s on 4 vCPUs (Intel Xeon).", "Together these used 3.0 vCPU-hours."]}}